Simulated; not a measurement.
{"title": "Dissociative adsorption, on bare Ni(111): AlMe₃ monomer dissociates at its bond to Me", "sort": "dissociative adsorption", "process": "Steps of this sort occur in chemical vapour and atomic layer deposition. These molecules and this surface are one of many combinations that were calculated for comparison, and need not be a working process.", "equation": "AlMe₃ → AlMe₂* + Me*", "notation": "A star marks what is bound to the surface. Me is methyl. AlMe₃ arrives as a monomer. Such compounds can form dimers or chains, and the energies leave out what it takes to part those.", "surface": "bare Ni(111)", "molecules": ["AlMe₃, trimethylaluminium (TMA)"], "series": [{"series": "on several surfaces: AlMe₃ monomer dissociates at its bond to Me", "what_changes": "the surface", "here": "bare Ni(111)"}], "method": {"slab": "The slab was cut from the bulk crystal, with 4 atomic layers. The lowest 2 are held at the bulk's places. The cell has r²SCAN+rVV10's own lattice constants. For this record DFT relaxed all but the 32 held atoms of the slab's 64 (Ni₆₄), in a periodic cell of 9.80 by 9.80 Å at 120° (0.83 nm²) that is 25 Å high.", "dft": "Plane-wave PAW DFT in our DFT code, with a cutoff of 510 eV (around which the plane waves fade out), a 3×3 mesh of k-points shifted from Γ by 0.5 and 0.5 of a step, Gaussian smearing of 0.2 eV and a dipole correction. Each gas is one molecule in a box, at the same cutoff. Structures were converged on r²SCAN+rVV10's own forces, to 0.03 eV/Å unless a doubt says otherwise, by our optimiser, in which a learned potential only chooses the next point. Each energy is then a single point with a search for lower electronic states, magnetic ones included. That search keeps the metal's magnetic order. The values on a finer k-mesh are single points on the same structures.", "search": "Paths were searched with the potential PET-MAD (PET-MAD-S 1.6, learned from r²SCAN without spin), with D3(BJ) added. From 4 choices of reacting atoms it relaxed 160 poses with the bonds half made, tried to climb from 32 of them to saddles, and drove the bonds from 20 other starts, and found 16 paths, repeats included. The choices were of these sorts: over one Ni atom; with the molecule's Al brought to a Ni atom bonded to nine Ni, and its C to a Ni atom bonded to nine Ni. A second learned potential made 159 further searches for saddles and relaxed 200 poses of the adsorbed gas. The path that is given began as the second potential's proposal. 3 of the lowest paths were then tried in DFT. The record gives one that runs downhill from the gas if there is one, and otherwise the lowest, preferring those without side reactions. Each saddle has a negative curvature in DFT, and was followed down on both sides. A lower path, or another reaction altogether, may exist. Any barrier between the gas and the path's start wasn't searched for in DFT.", "zero_point_terms": "They are harmonic, from the vibrations of 14 atoms at and around the reacting bonds, with all the others held. Each is for r²SCAN+rVV10's own states, and needn't suit a method whose value is between others.", "warnings": "The optimiser's points go through the program's interface for dynamics, which can warn of a trajectory's energy whenever the search jumps to an unrelated structure. A real change of electronic state at a given structure shows against its single point, and is then listed as a doubt."}, "known_errors": ["This sort of step missed our check against measurements. Against 10 barriers from the gas to the dissociation of H₂, CH₄ and NH₃ on elemental metals, derived from experiments, r²SCAN+rVV10 was off by 0.34 eV on average (55% of their mean size), and too low in 9. Of 24 differences over 0.3 eV between those cases, r²SCAN+rVV10 had the right sign in 24, and was off by 0.26 eV (35%) on average. Most of the references are for a rigid face, where ours relaxes. That of H₂ on Ru is on the way in from the gas, where ours is a later saddle. No precursor was checked.", "In 97 random steps of this kind, searched with one potential, a second search with twice the tries found a path more than 0.1 eV lower, or one with no barrier, in 16, where barriers averaged 0.9 eV. Three slower ones hadn't ended, and neither search can find a mechanism that wasn't among its routes.", "On our structures, mostly of non-metals, VASP's single points repeated 133 of r²SCAN+rVV10's barriers to 0.008 eV on average (1% of their mean size), and 159 reaction energies to 0.012 eV (1%). A finer k-mesh moved such values by under 0.01 eV on average (under 1%), and by 0.17 eV at most.", "Energies are electronic ones, extrapolated to no smearing, with no zero-point, thermal or entropy terms and no spin–orbit coupling. They hold for this slab and coverage, and the slab's size wasn't varied for this case."], "doubts": ["Some of these results are doubtful; see the notes after them."], "reacting_bonds": {"site_and_mechanism": "over one Ni atom", "bonds_to_break": ["Al65–C66"], "pairs_that_the_search_drew_together": ["Al65–Ni51", "C66–Ni51"]}, "outcome": "One saddle was found on the path.", "values": [{"quantity": "barrier", "definition": "The energy of the saddle less that of the path's start.", "eV": {"r²SCAN+rVV10": 0.0, "rev-vdW-DF2": 0.01, "RPBE": 0.03, "r²SCAN+rVV10 on a finer k-mesh": 0.0}, "agreement": "The slab's 2 methods with dispersion span 0.01 eV.", "zero_point_term_to_add_eV": {"r²SCAN+rVV10": -0.01}}, {"quantity": "saddle's energy from the gas", "definition": "The energy of the saddle less that of the reactants apart. It's negative where the saddle lies below the gas's level.", "eV": {"r²SCAN+rVV10": -1.72, "rev-vdW-DF2": -1.43, "RPBE": -0.06, "r²SCAN+rVV10 on a finer k-mesh": -1.73}, "zero_point_term_to_add_eV": {"r²SCAN+rVV10": 0.02}}, {"quantity": "reverse barrier", "definition": "The energy of the saddle less that of the path's end.", "eV": {"r²SCAN+rVV10": 0.35, "rev-vdW-DF2": 0.37, "RPBE": 0.35, "r²SCAN+rVV10 on a finer k-mesh": 0.35}, "agreement": "The slab's 2 methods with dispersion span 0.02 eV, or 6% of r²SCAN+rVV10's value.", "zero_point_term_to_add_eV": {"r²SCAN+rVV10": 0.03}}, {"quantity": "adsorption energy", "definition": "The energy of the path's start less that of the reactants apart. It's negative where the gas binds, before it reacts. Only places near the reacting sites were searched.", "eV": {"r²SCAN+rVV10": -1.73, "rev-vdW-DF2": -1.44, "RPBE": -0.09, "r²SCAN+rVV10 on a finer k-mesh": -1.73}, "zero_point_term_to_add_eV": {"r²SCAN+rVV10": 0.03}}, {"quantity": "reaction energy", "definition": "The energy of the path's end less that of the reactants apart. It's negative where the step releases energy. The product is the minimum in which this path ends, and may not be the lowest.", "eV": {"r²SCAN+rVV10": -2.07, "rev-vdW-DF2": -1.8, "RPBE": -0.41, "r²SCAN+rVV10 on a finer k-mesh": -2.09}, "zero_point_term_to_add_eV": {"r²SCAN+rVV10": -0.01}}], "rate_constants": {"about": "log₁₀ of rates in s⁻¹ over one saddle at one site, by harmonic transition-state theory. Each takes its method's energies, and r²SCAN+rVV10's quantum vibrations of the atoms that the zero-point terms cover, with those under 50 cm⁻¹ raised to that. The spread is that of the methods with dispersion. It isn't the whole error, since tunnelling, other paths, anharmonic motion and the other atoms' entropy are left out. None is given where a barrier is too low for the theory, or from a molecule that the method binds by under 3kT. They haven't been checked against measurements, and aren't rates of growth or etching.", "tables": [{"of": "Backwards from the path's end over the saddle.", "rates": [{"celsius": 100, "log10_per_second": {"r²SCAN+rVV10": 7.3, "rev-vdW-DF2": 7.0, "RPBE": 7.3}, "spread_in_decades": 0.3}, {"celsius": 200, "log10_per_second": {"r²SCAN+rVV10": 8.4, "rev-vdW-DF2": 8.2, "RPBE": 8.4}, "spread_in_decades": 0.2}, {"celsius": 300, "log10_per_second": {"r²SCAN+rVV10": 9.1, "rev-vdW-DF2": 8.9, "RPBE": 9.1}, "spread_in_decades": 0.2}, {"celsius": 400, "log10_per_second": {"r²SCAN+rVV10": 9.6, "rev-vdW-DF2": 9.5, "RPBE": 9.6}, "spread_in_decades": 0.1}]}]}, "notes": ["Where two minima follow each other on the path, the saddle between them wasn't located. They can differ in conformation or in bonding.", "A separate search over sites and conformers found no product of this equation alone that lies more than 0.05 eV below this path's.", "In the potential, 16 of the 16 paths that were found reached the product with no saddle."], "states": {"about": "All of these are r²SCAN+rVV10's, unless a key names another method. An atom's number is its place in the cell, and a bonded neighbour is any atom within about 1.3 times the sum of the covalent radii, which at a saddle can be a mere contact. Energies count from the surface before the step, with any arriving gas far away. An imaginary wavenumber is from DFT's curvature along a direction that the optimiser's model gave, so its size is a lower limit. Atoms' moments are Hirshfeld's. Where a molecule has no bound empty level, its LUMO is a state of its box. A d band's centre is taken from 10 eV below the Fermi level to 5 eV above. The dipole is the whole cell's, and is positive where its positive end is on top.", "in_order": [{"state": "the surface before the step", "is": "a minimum", "bonded_neighbours_Å": {"Ni51": "9 Ni at 2.44 to 2.45"}, "bader_charges_e": {"Ni51": -0.03}, "moments_muB": {"cell": 50.64, "Ni51": 0.81}, "work_function_eV": 4.99, "d_band_centres_from_the_fermi_level_eV": {"Ni51": -1.93}, "cell's_moment_by_method_muB": {"r²SCAN+rVV10": 50.6, "rev-vdW-DF2": 41.1, "RPBE": 41.9}, "dipole_e_Å": 0.0}, {"state": "the arriving gas", "is": "a molecule of AlC₃H₉", "lengths_Å": {"Al65–C66": 1.95}, "bonded_neighbours_Å": {"Al65": "C66 1.95, C70 1.95, C74 1.95", "C66": "H69 1.09, H68 1.09, H67 1.10, Al65 1.95"}, "bader_charges_e": {"Al65": 2.35, "C66": -0.75}, "homo_lumo_gap_eV": {"r²SCAN+rVV10": 5.74}}, {"state": "the path's start", "is": "a minimum", "energy_eV": -1.73, "lengths_Å": {"Al65–C66": 2.18, "Al65–Ni51": 2.37, "C66–Ni51": 2.1}, "bonded_neighbours_Å": {"Ni51": "C66 2.10, Al65 2.37, 9 Ni at 2.44 to 2.56", "Al65": "C70 1.95, C74 2.17, C66 2.18, Ni51 2.37, Ni63 2.38, Ni52 2.38", "C66": "H67 1.09, H69 1.10, H68 1.11, Ni51 2.10, Al65 2.18"}, "bader_charges_e": {"Ni51": -0.07, "Al65": 2.3, "C66": -0.55, "sum over the atoms from the gas": 0.45}, "moments_muB": {"cell": 49.56, "Ni51": 0.6, "Al65": -0.03, "C66": 0.02}, "work_function_eV": 4.26, "dipole_e_Å": 0.34, "other_bonds_since_the_reactants": "Ni52–Al65, Ni52–C74 and Ni63–Al65 formed"}, {"state": "the saddle", "is": "a saddle", "energy_eV": -1.72, "lengths_Å": {"Al65–C66": 2.26, "Al65–Ni51": 2.36, "C66–Ni51": 2.06}, "imaginary_wavenumber_per_cm": 56, "bonded_neighbours_Å": {"Ni51": "C66 2.06, Al65 2.36, 9 Ni at 2.42 to 2.54", "Al65": "C70 1.95, C74 2.15, C66 2.26, Ni51 2.36, Ni63 2.38, Ni52 2.38", "C66": "H67 1.09, H68 1.11, H69 1.11, Ni51 2.06, Al65 2.26"}, "bader_charges_e": {"Ni51": -0.12, "Al65": 2.28, "C66": -0.49, "sum over the atoms from the gas": 0.47}, "moments_muB": {"cell": 49.49, "Ni51": 0.54, "Al65": -0.03, "C66": 0.02}, "work_function_eV": 4.24, "dipole_e_Å": 0.35, "other_bonds_since_the_reactants": "Ni52–Al65, Ni52–C74 and Ni63–Al65 formed"}, {"state": "intermediate 1", "is": "a minimum", "energy_eV": -1.82, "lengths_Å": {"Al65–C66": 2.74, "Al65–Ni51": 2.43, "C66–Ni51": 2.03}, "other_bonds_since_the_reactants": "Ni52–Al65, Ni52–C74, Ni55–C66, Ni55–H69 and Ni63–Al65 formed"}, {"state": "the path's end", "is": "a minimum", "energy_eV": -2.07, "lengths_Å": {"Al65–C66": 4.51, "Al65–Ni51": 3.6, "C66–Ni51": 2.12}, "bonded_neighbours_Å": {"Ni51": "C66 2.12, 9 Ni at 2.44 to 2.50", "Al65": "C70 1.95, C74 2.07, Ni64 2.36, Ni63 2.39, Ni52 2.46", "C66": "H68 1.11, H67 1.11, H69 1.11, Ni55 2.10, Ni50 2.10, Ni51 2.12"}, "bader_charges_e": {"Ni51": 0.12, "Al65": 2.19, "C66": -0.44, "sum over the atoms from the gas": 0.45}, "moments_muB": {"cell": 49.12, "Ni51": 0.69, "Al65": -0.06, "C66": 0.0}, "work_function_eV": 4.31, "dipole_e_Å": 0.31, "other_bonds_since_the_reactants": "Ni50–C66, Ni52–Al65, Ni52–C74, Ni55–C66, Ni63–Al65 and Ni64–Al65 formed"}]}, "structures": {"about": "Positions in Å of the reacting groups and the atoms that hold them, with the vacuum along +z. The slab is periodic in its plane, so two bonded atoms may be printed a cell apart. The minima and saddles are r²SCAN+rVV10's.", "the path's start": "Ni50 3.69 -0.74 11.95; Ni51 2.50 1.38 12.16; Ni52 1.23 3.58 12.17; Ni55 4.94 1.41 11.96; Ni63 -0.02 1.39 11.93; Ni64 -1.23 3.53 11.96; Al65 1.08 2.01 13.95; C66 3.10 1.21 14.17; H67 3.06 0.16 14.47; H68 2.84 1.79 15.08; H69 4.15 1.50 14.05; C70 0.09 1.36 15.51; H71 0.55 1.63 16.46; H72 0.00 0.27 15.47; H73 -0.93 1.76 15.51; C74 1.34 4.14 14.20; H75 1.67 3.64 15.14; H76 2.12 4.91 14.10; H77 0.40 4.64 14.48", "the saddle": "Ni50 3.69 -0.75 11.95; Ni51 2.51 1.38 12.13; Ni52 1.23 3.58 12.17; Ni55 4.93 1.42 11.98; Ni63 -0.02 1.39 11.94; Ni64 -1.23 3.53 11.96; Al65 1.13 1.98 13.94; C66 3.25 1.22 14.04; H67 3.19 0.20 14.42; H68 3.02 1.87 14.92; H69 4.33 1.47 13.95; C70 0.30 1.27 15.55; H71 0.84 1.51 16.47; H72 0.21 0.18 15.49; H73 -0.72 1.66 15.65; C74 1.33 4.11 14.23; H75 1.75 3.63 15.14; H76 2.05 4.93 14.09; H77 0.38 4.53 14.54", "the path's end": "Ni50 3.69 -0.73 12.03; Ni51 2.46 1.40 12.03; Ni52 1.23 3.54 12.19; Ni55 4.93 1.41 12.03; Ni63 -0.01 1.39 11.95; Ni64 -1.25 3.54 11.93; Al65 -0.31 2.70 13.92; C66 3.71 0.69 13.58; H67 3.72 -0.34 14.00; H68 2.82 1.18 14.02; H69 4.60 1.20 14.01; C70 -1.21 2.23 15.59; H71 -0.55 1.68 16.27; H72 -2.09 1.61 15.41; H73 -1.54 3.13 16.12; C74 1.41 3.71 14.44; H75 1.79 2.95 15.13; H76 2.31 4.18 14.01; H77 0.93 4.51 15.03"}, "notes_on_the_results": {"doubts": ["Off the path, the search met a minimum at -1.82 eV in r²SCAN+rVV10, in which bonds have already changed (Ni52–Al65, Ni52–C74, Ni53–C74 and Ni63–Al65 formed, and Al65–C74 parted). So there may be an easier way, and no value counts from it."]}, "run_times": ["search for the step's paths with the learned potential PET-MAD and D3(BJ) (77 atoms): 3,117 s on 16 vCPUs (AMD EPYC).", "first guesses at the step's saddles with the learned potential PET-MAD and D3(BJ) (77 atoms): 425 s on 16 vCPUs (AMD EPYC).", "searches for saddles and their ends with a learned potential, and not DFT, 3 runs (77 atoms): 14 to 452 s each on one shared H100.", "turning groups about their bonds, with no energies: 3 s on 4 vCPUs (Intel Xeon).", "relaxations with a learned potential, and not DFT, 2 runs (77 atoms): 18 to 45 s each on one shared H100.", "checks of the proposed structures with the learned potential PET-MAD and D3(BJ), 2 runs (77 atoms): 17 to 193 s each on 8 vCPUs (AMD EPYC).", "r²SCAN+rVV10 relaxation in our DFT code, with the learned potential PET-MAD choosing the steps, 9 runs (64 to 77 atoms): 522 to 1,714 s each on 16 vCPUs (AMD EPYC, Intel Xeon).", "r²SCAN+rVV10 single point in our DFT code, with a search for lower electronic states, 13 runs (64 to 77 atoms): 475 to 1,349 s each on 16 vCPUs (AMD EPYC, AMD EPYC 9755, Intel Xeon, Intel Xeon 6975P-C, Intel Xeon Platinum 8259CL).", "r²SCAN+rVV10 relaxation of a molecule in our DFT code, with the learned potential PET-MAD choosing the steps (13 atoms): 20 s on 8 vCPUs (AMD EPYC).", "r²SCAN+rVV10 single point of a molecule in our DFT code, with a search for lower electronic states, 2 runs (13 atoms): 33 to 43 s each on 8 vCPUs (AMD EPYC, Intel Xeon).", "r²SCAN+rVV10 search for saddles and their ends in our DFT code, with the learned potential PET-MAD choosing the steps (77 atoms): 19,636 s on 16 vCPUs (AMD EPYC).", "search for the lowest product with the learned potential PET-MAD and D3(BJ) (77 atoms): 450 s on 16 vCPUs (AMD EPYC).", "rev-vdW-DF2 single point of a molecule in our DFT code, with a search for lower electronic states (13 atoms): 16 s on 8 vCPUs (AMD EPYC).", "RPBE single point of a molecule in our DFT code, with a search for lower electronic states (13 atoms): 9 s on 8 vCPUs (AMD EPYC).", "rev-vdW-DF2 single point in our DFT code, with a search for lower electronic states, 2 runs (64 to 77 atoms): 245 to 284 s each on 16 vCPUs (Intel Xeon).", "RPBE single point in our DFT code, with a search for lower electronic states, 2 runs (64 to 77 atoms): 160 to 229 s each on 16 vCPUs (Intel Xeon).", "r²SCAN+rVV10 single point in our DFT code, with a search for lower electronic states, 2 runs (64 to 77 atoms): 575 to 1,867 s each on 60 vCPUs (AMD EPYC).", "rev-vdW-DF2 single points on 3 structures in our DFT code, with a search for lower electronic states (77 atoms): 742 s on 16 vCPUs (Intel Xeon).", "RPBE single points on 3 structures in our DFT code, with a search for lower electronic states (77 atoms): 792 s on 16 vCPUs (AMD EPYC 9755).", "r²SCAN+rVV10 single points on 3 structures in our DFT code, with a search for lower electronic states (77 atoms): 1,529 s on 60 vCPUs (AMD EPYC).", "r²SCAN+rVV10 force constants by finite differences in our DFT code, 5 runs (64 to 77 atoms): 507 to 10,796 s each on 16 vCPUs (AMD EPYC, Intel Xeon, Intel Xeon 6975P-C).", "r²SCAN+rVV10 force constants by finite differences in our DFT code (13 atoms): 259 s on 8 vCPUs (AMD EPYC)."]}